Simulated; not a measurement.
{"film": "amorphous In–Zn oxide (In:Zn = 5:1)", "defect": "one added H", "method": "Plane-wave PAW DFT in VASP 6.6.1, with the potentials In_d, Ga_d_GW, Zn, O and H, at 450 eV, in a periodic amorphous cell of about 72 metal atoms, made self-consistent at the one k-point (¼, ¼, ¼). Each run begins with a rough one in PBEsol, which in a charged cell gives a BRMIX warning, as it starts from neutral atoms. Every run is a single point at a structure that r²SCAN relaxed in our DFT code, in a cell that a learned potential had quenched. A defect's structure is a minimum from a search about one site. It needn't be the lowest there, nor its charge the stable one. The cell has one defect for about 100 O, and a uniform background cancels any charge. Its O are matched to the perfect film's by the least movement, which also names any vacant site, and a distance from the defect is from the nearest of that site and its H. The O K edge is the absorption of X-rays by one O's 1s electron, in the dipole approximation, as the mean of three polarisations. The cell is made self-consistent, without spin, with a whole 1s electron or half of one taken from that O and from the cell, in the meta-GGA r²SCAN or LAK. With that density held, the empty levels are found at four special k-points. A line's energy is its level, plus the cost in total energy of the whole hole in the same functional, plus one constant for each method, which puts crystalline ZnO's highest peak at 537.6 eV, the median of seven published spectra, which span 1.1 eV. Lines are Gaussians, 1 eV wide at half height, and there are no vibrations or excitations of a second electron. Everything is for 528 to 548 eV. The edge is where the cross-section first reaches 0.25 Mb, the mean energy is weighted by it, and a peak is a maximum that stands out by 3% of the highest. An initial-state shift is the depth of r²SCAN's 1s level with no hole, less the mean in the perfect cell. For that, the levels of the half of the atoms that lie furthest from the defect are aligned with the perfect cell's. The O is the hydroxyl's, or at a vacancy the one within 4 Å whose level the vacancy changes most, up or down. It's compared with the O at the same site of the perfect film. A film's spectrum would be the mean over all its O. The initial-state shifts aren't corrected for the charged defect's periodic images or background. In, Ga and Zn count as bonded to O within 2.65, 2.35 and 2.5 Å, and to H within 2.45, 2.2 and 2.25, and H to O within 1.3.", "film's_making": "The film is modelled by 7 cubic, periodic and stoichiometric cells of 174 atoms, with no surface and no hydrogen of their own. A learned potential cooled each from a melt, at 30 K/ps from 1,900 to 700 K, at no pressure. Most compositions were cooled more slowly, but those like this one then tend to crystallise. 1 more of this film's cells was dropped for beginning to crystallise. r²SCAN relaxed the cells to zero pressure, though a cube keeps a shear stress of about 1 GPa, and aged them: it put a vacancy (neutral, and +2) or a proton at each O, or a hydride beside each metal atom, relaxed, undid that and relaxed again, and kept any form that was over 0.04 eV lower with no O–O or metal–metal bond. A wider search can still find lower ones. A sputtered or ALD film isn't made so, and its structure may differ.", "known_errors": "At three sites in r²SCAN with a whole hole, a 3×3×3 mesh in place of the four k-points changed the cross-section by 1% on average, and moved the edge and peaks by at most 0.1 eV, though a faint peak can come or go. No larger cell was tried, and no second code has repeated a spectrum.", "lab_check": "Six measured peaks of crystalline β-Ga₂O₃, In₂O₃ and Mg(OH)₂ were compared with our nearest ones. On the scale that we had fixed beforehand, from the highest peaks of ZnO and MgO, r²SCAN's with a whole hole were 1.0 eV off on average, or 30% of the peaks' spacing, which misses our bar of 15%. That matched different peaks of MgO, so after seeing the spectra we set the scale here on ZnO alone. On it the miss is 0.5 eV (15%) with a whole hole in either functional, which is no fresh test. Half a hole does as well on the oxides, but gives no separate first peak in the hydroxide. The heights weren't checked, and we found no measured spectrum of a film like these or of a defect.", "series": "O K edges: added H atoms in amorphous In–Zn oxide (In:Zn = 5:1)", "cell": {"name": "cell 5, site 156", "atoms_with_no_defect": "In60 Zn12 O102", "side_Å": 13.24, "film's_density_g/cm³": 6.63}, "charge": "+1", "hydrogen_is": "a hydroxyl", "atoms_within_4_Å_of_the_defect_or_described_below,_by_their_numbers_in_this_cell,_xyz_in_Å": "H 174: 0.00 0.00 0.00; O 123: -0.15 0.71 0.66; O 124: -0.21 -1.55 -1.17; In 43: -1.58 -0.10 2.06; O 171: 1.95 1.01 -1.56; In 25: 2.26 -1.02 -1.24; In 26: 1.40 2.26 1.10; In 40: -1.60 2.37 -0.37; O 156: 2.16 -2.04 0.51; In 9: -1.53 -0.70 -2.58; O 136: -0.01 -1.22 2.89; O 86: -2.37 1.04 -1.79; O 119: 0.32 3.11 -0.45; O 87: -2.89 1.13 0.89; In 46: -1.74 -2.77 -0.14; In 55: 1.98 -1.11 2.41; O 110: -2.54 -1.81 1.49; O 78: 2.83 0.85 1.81; O 118: -3.20 -1.65 -1.32; In 49: 1.09 1.71 -3.28", "O": "atom 123", "is": "a hydroxyl's O", "neighbours_(and_how_many_O_each_metal_has)": "In at 2.15 Å (5 O), In at 2.23 Å (5 O), In at 2.44 Å (6 O); H at 0.983 Å", "from_the_defect_Å": 0.98, "in_the_perfect_film": "In at 2.04 Å (5 O), In at 2.08 Å (5 O), In at 2.20 Å (6 O)", "moved_from_there_Å": 0.25, "initial-state_shift_in_r²SCAN_eV": 1.01, "of_which_the_change_from_the_perfect_film_eV": 1.53, "absorption_in_the_perfect_film": {"cross-section_in_Mb_at_every_0.5_eV_from_528_eV": {"r²SCAN, whole hole": "0.00 0.00 0.00 0.01 0.04 0.10 0.24 0.44 0.64 0.76 0.81 0.76 0.66 0.62 0.60 0.58 0.56 0.62 0.72 0.70 0.62 0.61 0.68 0.66 0.51 0.40 0.39 0.39 0.36 0.34 0.39 0.45 0.46 0.42 0.37 0.35 0.34 0.36 0.38 0.37 0.35", "r²SCAN, half a hole": "0.00 0.00 0.01 0.04 0.09 0.18 0.31 0.48 0.63 0.75 0.85 0.84 0.78 0.73 0.68 0.63 0.66 0.80 0.82 0.77 0.74 0.82 0.89 0.77 0.60 0.54 0.53 0.47 0.40 0.41 0.48 0.54 0.52 0.46 0.42 0.40 0.42 0.44 0.42 0.40 0.40", "LAK, whole hole": "0.00 0.00 0.00 0.01 0.04 0.11 0.25 0.46 0.64 0.73 0.78 0.76 0.68 0.65 0.61 0.56 0.53 0.59 0.70 0.67 0.60 0.58 0.64 0.63 0.50 0.39 0.37 0.38 0.36 0.35 0.39 0.44 0.45 0.41 0.36 0.33 0.33 0.35 0.37 0.36 0.35"}, "peaks_in_eV_(and_Mb)": {"r²SCAN, whole hole": "533.1 (0.81), 537.1 (0.73), 539.2 (0.69), 543.8 (0.46), 547.0 (0.38)", "r²SCAN, half a hole": "533.1 (0.86), 536.8 (0.83), 538.9 (0.89), 543.6 (0.54), 546.5 (0.44)", "LAK, whole hole": "533.1 (0.78), 537.1 (0.70), 539.2 (0.66), 543.8 (0.46), 547.0 (0.37)"}, "edge_eV": {"r²SCAN, whole hole": 531.03, "r²SCAN, half a hole": 530.79, "LAK, whole hole": 530.99}, "mean_energy_eV": {"r²SCAN, whole hole": 538.38, "r²SCAN, half a hole": 538.43, "LAK, whole hole": 538.34}}, "absorption_with_the_defect": {"cross-section_in_Mb_at_every_0.5_eV_from_528_eV": {"r²SCAN, whole hole": "0.00 0.00 0.00 0.00 0.00 0.00 0.00 0.00 0.01 0.05 0.16 0.35 0.57 0.73 0.86 0.99 0.97 0.89 0.81 0.77 0.96 1.32 1.33 1.03 0.78 0.62 0.56 0.50 0.39 0.33 0.34 0.36 0.38 0.37 0.36 0.39 0.42 0.41 0.34 0.29 0.29", "r²SCAN, half a hole": "0.00 0.00 0.00 0.00 0.00 0.00 0.00 0.01 0.04 0.10 0.21 0.36 0.51 0.61 0.70 0.72 0.72 0.70 0.64 0.63 0.82 1.14 1.30 1.36 1.42 1.26 0.98 0.70 0.53 0.48 0.48 0.49 0.46 0.43 0.46 0.52 0.52 0.44 0.38 0.36 0.35", "LAK, whole hole": "0.00 0.00 0.00 0.00 0.00 0.00 0.00 0.00 0.01 0.04 0.13 0.31 0.53 0.72 0.88 1.06 1.04 0.91 0.82 0.76 0.89 1.25 1.31 1.00 0.75 0.60 0.54 0.50 0.41 0.34 0.33 0.35 0.38 0.38 0.36 0.37 0.41 0.41 0.34 0.28 0.28"}, "peaks_in_eV_(and_Mb)": {"r²SCAN, whole hole": "535.6 (1.00), 538.7 (1.39), 546.1 (0.43)", "r²SCAN, half a hole": "535.3 (0.72), 539.9 (1.42), 545.7 (0.53)", "LAK, whole hole": "535.7 (1.08), 538.8 (1.35), 546.2 (0.42)"}, "edge_eV": {"r²SCAN, whole hole": 533.26, "r²SCAN, half a hole": 533.15, "LAK, whole hole": 533.35}, "mean_energy_eV": {"r²SCAN, whole hole": 539.28, "r²SCAN, half a hole": 539.88, "LAK, whole hole": 539.27}}, "change_from_the_perfect_film_eV": {"edge": {"r²SCAN, whole hole": 2.23, "r²SCAN, half a hole": 2.36, "LAK, whole hole": 2.36}, "mean energy": {"r²SCAN, whole hole": 0.9, "r²SCAN, half a hole": 1.45, "LAK, whole hole": 0.93}}, "run_times": ["r²SCAN ground state, with core levels and field gradients, in VASP, 2 runs (174 to 175 atoms): 403 to 475 s each on 16 vCPUs (AMD EPYC).", "r²SCAN single point with a core hole, and its absorption at that density, in VASP, 2 runs (174 to 175 atoms): 2,031 to 2,465 s each on 16 vCPUs (AMD EPYC).", "r²SCAN single point with half a core hole, and its absorption at that density, in VASP, 2 runs (174 to 175 atoms): 1,329 to 1,580 s each on 16 vCPUs (AMD EPYC).", "LAK single point with a core hole, and its absorption at that density, in VASP, 2 runs (174 to 175 atoms): 1,765 to 1,795 s each on 16 vCPUs (AMD EPYC, Intel Xeon).", "LAK ground state, with core levels and field gradients, in VASP, 2 runs (174 to 175 atoms): 732 to 847 s each on 16 vCPUs (AMD EPYC)."]}